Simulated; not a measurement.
{"formula": "Co3O4", "space_group": "Fd-3m", "property": "relaxed structure and ground state", "method": {"name": "BLYP", "program": "dft", "in_general": "The crystal is relaxed with density functional theory in a plane-wave PAW code, using BLYP, a GGA functional, with spin. DFT starts from a learned potential's guess (PET-MAD or PET-OMat) where that lies near the starting structure, and from the starting structure too where the guess goes far. A few collinear magnetic orders are tried wherever a moment survives, and the relaxation keeps the starting symmetry unless such an order lowers it. All this is at 0 K, for perfectly ordered crystals, without zero-point energy, spin–orbit coupling, a Hubbard U or long-range dispersion forces."}, "structure": {"origin_choice": 2, "cell": {"a": 8.205}, "sites": [["Co", "8a", 0.125, 0.125, 0.125], ["Co", "16d", 0.5, 0.5, 0.5], ["O", "32e", 0.263, 0.263, 0.263]], "relaxed_in": "BLYP", "starting_structure": "a measured one from the Crystallography Open Database", "before_relaxation": {"space_group": "Fd-3m", "origin_choice": 2, "cell": {"a": 8.082}, "sites": [["Co", "8a", 0.125, 0.125, 0.125], ["Co", "16d", 0.5, 0.5, 0.5], ["O", "32e", 0.2627, 0.2627, 0.2627]]}}, "values": {"volume_Å3_per_atom": 9.86, "density_g_per_cm3": 5.79, "formation_energy_eV_per_atom": -1.163, "band_gap_eV": 0.45, "least_direct_gap_eV": 0.45, "magnetic_order": "antiferromagnetic", "net_spin_moment_μB_per_formula_unit": 0.0, "largest_atomic_spin_moment_μB": 2.17}, "measured": ["Measured at 301 K: a = 8.082 Å (Physics and Chemistry of Minerals 17, 168, 1990; COD 9005887). The relaxed volume is 4.6% larger. In the measured cell, the relaxed fractional coordinates put every atom within 0.01 Å of its measured place."], "notes_on_the_results": {"notes": ["Relaxed Co₃O₄: space group Fd-3m, 14 atoms in the primitive cell, 9.86 Å³ per atom, 5.79 g/cm³", "Neighbours: Co1 has 4 O at 1.96 Å [CoO₄ tetrahedron]. Co2 has 6 O at 1.95 Å [CoO₆ octahedron, angles 84 to 96°]. O has 4 Co (3 at 1.95 and 1 at 1.96 Å). The shortest Co–Co distance is 2.90 Å.", "Formation energy: −1.163 eV per atom, from ferromagnetic hcp Co (space group P6_3/mmc) and O₂ molecules.", "Magnetism: antiferromagnetic, with no net moment. Spins are opposed in all of the Co1–Co1 pairs at 3.55 Å. The spins form alternating (100) layers, 2.1 Å apart. The moments within atomic spheres, whose radii are about 0.4 of each atom's shortest bond and so grow with it, are Co1 ±2.17, O ±0.05 μB.", "This is the lowest state found from 11 collinear starts. On the structure relaxed from parallel spins, rougher runs with fewer k-points give the states these energies in meV per magnetic atom, by the share of Co1–Co1 pairs that are opposed: this order (all at 3.55 Å), −27; 3/4 at 3.55 Å, −22; half at 3.55 Å, −14.3; parallel, 0. With the full k-points, and relaxed only where that promised a gain, this state lies 27 meV per magnetic atom below parallel spins. Relaxing this order promised next to no gain, so its structure is the one to which the parallel start relaxed. The list leaves out further states, from +1.8 up. The atoms that count as magnetic here are 1/3 of the Co.", "Band gap (BLYP): 0.45 eV, direct, at X."]}, "run_times": {"this_calculation": ["BLYP single point, 17 runs: from 3 s (14 atoms, 5×5×5 k-mesh, light settings) to 1.8 min (14 atoms, 5×5×5 k-mesh, spin-polarised, light settings) on 4 vCPUs, summing to 7.7 min.", "BLYP relaxation (14 atoms, 5×5×5 k-mesh, spin-polarised, 8 steps): 43 s on 4 vCPUs (Intel Xeon).", "BLYP single point with band energies, 2 runs (14 atoms, 7×7×7 k-mesh, spin-polarised): 29 s (bands at 11 k-points) and 32 s (bands at 48 k-points) on 4 vCPUs (AMD EPYC).", "Together these used 38 vCPU-minutes."]}}